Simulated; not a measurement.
{"property": "adsorption energy", "adsorbate": "Ti(NEt2)4", "adsorbate_name": "tetrakis(diethylamido)titanium", "adsorbate_formula": "C16H40N4Ti", "surface": "bare C54-TiSi₂(001)", "series": ["Adsorption of compounds of Ti on bare C54-TiSi₂(001), changing the ligands"], "definition": "The energy of the slab with one adsorbate, less those of the relaxed clean slab and the free adsorbate, so that a negative one means binding. It has no zero-point, thermal or spin–orbit term.", "method": "Plane-wave PAW DFT, with a dipole correction and Gaussian smearing of 0.2 eV, extrapolated to none. r²SCAN+rVV10 relaxed the slabs at a cutoff of 570 eV with a shifted 2×2 mesh, and their energies are single points with a Γ-centred 3×3 mesh. rev-vdW-DF2, vdW-DF2 and optB88-vdW each relaxed the lowest structure and its references again, with no search of its own (so a looser form may be lower in it) and with the slab scaled to its own lattice, at 510 eV (570 for vdW-DF2 and optB88-vdW). The free adsorbate is in a box, at Γ with 0.01 eV of smearing, relaxed from a conformer that the learned potential OrbMol chose. The DFT code's cutoffs are the middle of a smooth edge, and its single points have its search for lower electronic states. The slab's runs have no spin, and that with the adsorbate was tested for a magnetic state.", "slab": "The slab was cut from the bulk crystal, with 4 atomic layers. The lowest 2 are held at the bulk's places. Its cell has 32 Ti and 64 Si, and one adsorbate on one side, which is 0.64 per nm².", "search": "The learned potential PET-MAD with D3 and another learned potential proposed poses from 240 starts and 48 further moves. DFT took a few steps in 10 trials, and went on to relax 3. The search was for the whole molecule, and didn't look for its reactions, whose products may lie much lower. Starts were put in contact, so a barrier may lie between the gas and a structure here.", "known_errors": "This sort of face wasn't checked against measurements. On others r²SCAN+rVV10 mostly bound small adsorbates too strongly, with mean errors of 23% for atoms, radicals and CO on bare metals, 31% for other molecules there and 41% on bare conducting compounds. Against the RPA on its own structures, on Cu, Ru, Mo and TiN, r²SCAN+rVV10 bound molecules more strongly by 0.42 eV on average (44%, in 38 cases), and atoms and radicals by 0.45 eV (12%, in 17). rev-vdW-DF2 did so by 21% and 13%. In 70 random cases, two searches that were at least as thorough as this one differed by over 0.05 eV in five (by up to 1.2 eV, or about 50%), and in a sixth only one of them found a minimum with the molecule whole. So a lower structure is missed in a few per cent or more. In 25 cases, 1.3 to 2 times the area moved the energy by 0.02 eV on average (1%), and 0.19 at most. On ten metallic faces two more held layers moved CO's and O's energies by 0.06 eV on average (2%), and by 0.13 at most.", "notes": ["This four-layer slab takes a slight (2×1) distortion, which is calculated and not a measured one.", "The energies here count from a higher, metastable form."], "adsorption_energy_eV": {"r²SCAN+rVV10": -1.9, "rev-vdW-DF2": -1.78, "vdW-DF2": null, "optB88-vdW": -2.03}, "why_null": {"vdW-DF2": "The slab doesn't keep its form in that functional, where atoms of the clean one moved by up to 1.0 Å."}, "agreement": "The 3 functionals agree on the sign. They span 0.25 eV, or 13% of r²SCAN+rVV10's value.", "log10_of_the_desorption_rate_per_s": {"about": "Only an estimate, which takes the binding energy for the barrier. Its prefactor of 1e16 per second is assumed, and could be off by two or three powers of ten. Each 0.1 eV of error in the energy is about another, and r²SCAN+rVV10 mostly binds too strongly, so the true rate is probably higher, and may lie outside the range. A reaction may come first.", "150 °C": {"r²SCAN+rVV10": -7, "range_over_the_functionals": [-8, -5]}, "300 °C": {"r²SCAN+rVV10": -1, "range_over_the_functionals": [-2, 0]}}, "in_r²SCAN+rVV10": {"geometry": {"about": "A bond here is a distance within 0.4 Å of the sum of two covalent radii, or 0.3 Å with H.", "binding": "1 of its C is bonded to 1 Ti of the surface.", "bonds_to_the_surface": {"adsorbate C (which had bonds to 1 C, 2 H and 1 N) to surface Ti": {"ang": [2.75], "bond_index_ICOBI": [0.07]}}, "height_of_its_lowest_C_over_the_outermost_Si_and_Ti_ang": 2.79, "its_most_changed_bonds_free_and_adsorbed_ang": {"C–H": [[1.101, 1.125], [1.1, 1.122], [1.094, 1.114], [1.098, 1.111]], "Ti–N": [[1.911, 1.93], [1.912, 1.928], [1.923, 1.912], [1.925, 1.92]], "C–N": [[1.456, 1.443], [1.449, 1.46], [1.455, 1.447], [1.452, 1.447]]}, "largest_move_in_the_slab_but_for_H_ang": {"Ti": 0.07}, "shortest_distance_to_its_periodic_images_ang": 3.22}, "parts_of_the_energy_eV": {"straining_the_slab": 0.07, "straining_the_adsorbate": 0.18, "between_its_periodic_images_without_the_slab": -0.04, "joining_the_two_in_those_shapes": -2.11}, "rVV10's_term_within_the_whole_eV": -1.13, "bader_charges_e": {"net_on_the_adsorbate's_atoms": -0.2, "at_its_closest_bonds_before_and_after": {"adsorbate C (which had bonds to 1 C, 2 H and 1 N)": [0.41, 0.35], "surface Ti": [1.23, 1.26]}}, "dipole_of_the_free_adsorbate_debye": 0.33, "work_function_clean_and_covered_eV": [3.84, 3.06], "d_band_centre_of_the_clean_site_from_the_fermi_level_eV": {"Ti": 0.96}, "other_relaxed_structures": [{"binding": "1 of its H is bonded to 1 Ti of the surface; 1 of its C is bonded to 1 Ti of the surface.", "closest_bonds": ["adsorbate H (which had bonds to 1 C) to surface Ti, 2.12 Å", "adsorbate C (which had bonds to 1 C and 3 H) to surface Ti, 2.73 Å"], "energy_from_the_same_zero_eV": -1.72}, {"binding": "1 of its H is bonded to 1 Ti of the surface.", "closest_bonds": ["adsorbate H (which had bonds to 1 C) to surface Ti, 2.13 Å"], "energy_from_the_same_zero_eV": -1.65}], "structure": {"about": "In Å, from the slab's nearest atom, with z along the outward normal.", "cell_ang": [[12.547, 0.0, 0.0], [-1.763, 12.492, 0.0], [0.0, 0.0, 30.0]], "adsorbate": ["Ti -2.74 0.63 4.26", "C -4.63 -2.82 3.62", "C -4.33 -1.52 2.87", "N -4.30 -0.33 3.69", "C -5.53 0.00 4.39", "C -6.71 0.36 3.49", "H -3.93 -2.95 4.45", "H -4.53 -3.67 2.94", "H -5.65 -2.83 4.02", "H -5.13 -1.41 2.09", "H -3.35 -1.61 2.37", "H -5.32 0.84 5.06", "H -5.83 -0.83 5.05", "H -6.45 1.19 2.83", "H -7.02 -0.48 2.87", "H -7.57 0.66 4.10", "C 1.23 0.24 3.62", "C -0.09 0.03 2.88", "N -1.20 -0.39 3.70", "C -0.96 -1.59 4.49", "C -0.68 -2.85 3.67", "H 1.64 -0.70 3.99", "H 1.07 0.91 4.48", "H 1.97 0.69 2.95", "H 0.11 -0.75 2.09", "H -0.37 0.96 2.37", "H -0.14 -1.43 5.21", "H -1.85 -1.77 5.10", "H 0.25 -2.76 3.09", "H -1.49 -3.04 2.97", "H -0.57 -3.71 4.33", "C -4.31 -0.08 8.01", "C -3.25 -0.42 6.96", "N -2.78 0.71 6.18", "C -2.18 1.78 6.97", "C -0.88 1.39 7.66", "H -3.89 0.53 8.82", "H -4.70 -0.99 8.46", "H -5.13 0.48 7.56", "H -3.68 -1.15 6.26", "H -2.42 -0.94 7.46", "H -2.89 2.16 7.71", "H -1.99 2.62 6.30", "H -1.04 0.61 8.41", "H -0.44 2.25 8.17", "H -0.16 1.01 6.93", "C -1.57 4.52 4.27", "C -1.45 3.11 3.70", "N -2.71 2.40 3.52", "C -3.72 3.09 2.75", "C -4.80 3.76 3.58", "H -2.10 5.17 3.57", "H -0.57 4.95 4.41", "H -2.09 4.54 5.23", "H -0.91 3.17 2.74", "H -0.81 2.50 4.37", "H -3.23 3.87 2.12", "H -4.22 2.35 2.09", "H -5.56 4.21 2.93", "H -5.28 3.03 4.23", "H -4.38 4.54 4.21"], "nearest_atoms_of_the_slab": ["Ti 0.00 0.00 0.00", "Ti -4.35 -1.64 -0.01", "Ti -3.56 3.15 0.00", "Si -0.80 2.68 -0.03", "Si 0.87 -2.45 -0.07", "Si -5.23 0.78 -0.10", "Si -7.13 -1.20 -0.02", "Si -1.65 5.08 -0.02", "Si -1.65 -2.34 -0.09", "Si -6.26 3.84 -0.08", "Si -2.69 0.70 -0.07", "Si -4.45 5.82 0.03", "Si -3.50 -4.32 0.02", "Si 1.90 1.95 -0.01", "Si -6.26 -3.58 -0.01", "Ti -7.89 1.48 -0.07", "Si 2.77 -0.43 0.00", "Ti -0.76 -4.77 -0.06", "Ti 1.08 4.61 -0.08"]}}, "as_the_other_functionals_relaxed_it": {"rev-vdW-DF2": {"lattice_longer_by_percent": 0.6, "binding": "Its H is near enough to the surface's Ti for a long or partial bond.", "distance_from_its_H_to_Ti_ang": 2.24}, "optB88-vdW": {"lattice_longer_by_percent": 1.0, "binding": "Its H is near enough to the surface's Ti for a long or partial bond.", "distance_from_its_H_to_Ti_ang": 2.27}}, "orbital_levels_from_the_vacuum_eV": {"about": "An empty level within 1.2 eV of the vacuum is left out.", "r²SCAN+rVV10": {"free_adsorbate": {"highest_filled": -4.6, "lowest_empty": -1.32}}}, "runs_below": "They are those on the slab with its adsorbate, and any that ran out of memory. The references' had like inputs, and are left out with their warnings. The first steps were stopped after six on purpose, which the DFT code can call a failure.", "run_times": ["relaxations with a learned potential, and not DFT (157 atoms): 68 s on one shared H100.", "search for poses with the learned potential PET-MAD-S 1.6.0 and D3 (157 atoms): 2,643 s on 16 vCPUs (AMD EPYC).", "r²SCAN+rVV10 first steps from several poses in the DFT code, 3 runs (157 atoms): 863 to 1,583 s each on 8 vCPUs (AMD EPYC, Intel Xeon).", "r²SCAN+rVV10 relaxation, 3 runs (157 atoms): 132 to 829 s each on 8 vCPUs (AMD EPYC).", "r²SCAN+rVV10 single point (157 atoms): 1,073 s on 32 vCPUs (AMD EPYC).", "r²SCAN+rVV10 single point, 2 runs (157 atoms): 337 to 421 s each on 16 vCPUs (AMD EPYC).", "rev-vdW-DF2 relaxation (157 atoms): 500 s on 8 vCPUs (AMD EPYC).", "rev-vdW-DF2 single point (157 atoms): 126 s on 16 vCPUs (AMD EPYC).", "vdW-DF2 relaxation (157 atoms): 1,634 s on 8 vCPUs (AMD EPYC).", "vdW-DF2 single point (157 atoms): 152 s on 16 vCPUs (AMD EPYC).", "optB88-vdW relaxation (157 atoms): 974 s on 8 vCPUs (AMD EPYC).", "optB88-vdW single point (157 atoms): 127 s on 16 vCPUs (AMD EPYC)."]}